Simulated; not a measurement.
{"formula": "LaTiSbO6", "space_group": "P-31c", "property": "effective masses", "method": {"name": "r²SCAN without spin–orbit coupling or phonons, as the bare bands' conductivity masses, averaged over each edge's carriers at 300 K", "program": "The DFT code and BoltzTraP2 26.3.1", "known_error": "We have no test on bands as narrow as its holes', whose masses depend strongly on the functional, and whose real carriers often hop as small polarons, while in our tests the electrons' masses of 12 semiconductors were 8% off HSE06's."}, "notes": ["A carrier's mass is the harmonic mean over directions.", "The distance to the next band is the least at one k-point, among the states within 0.1 eV of the edge.", "Values are capped at 50 mₑ. A heavier mass is only rough, and the interpolation's noise can make it far too light.", "Coordinates of k are in the reciprocal axes of the conventional cell.", "The remaining notes are on the crystal's structure and ground state.", "In a wide-gap oxide of Ti, V, Nb, Ta, Mo or W, the gap in r²SCAN is typically 0 to 15% below the measured edge of absorption, by our tests."], "caution": "The crystal's structure or ground state is in some doubt; see the notes after the results.", "values": {"electron_mass_mₑ": 1.7, "electron_masses_by_direction_mₑ": {"in the ab plane": 1.1, "along c": "over 50"}, "electron_density_of_states_mass_mₑ": 3.7, "effective_density_of_conduction_states_at_300_K_per_cm3": 1.8e+20, "conduction_bottom_at": "Γ", "distance_to_the_next_conduction_band_eV": 0.0, "hole_mass_mₑ": 9.5, "hole_masses_by_direction_mₑ": {"in the ab plane": 12, "along c": 6.9}, "hole_density_of_states_mass_mₑ": 19, "effective_density_of_valence_states_at_300_K_per_cm3": 2.1e+21, "valence_top_at": "near k = (0.42, 0, 0)", "distance_to_the_next_valence_band_eV": 0.0}, "structure": {"cell": {"a": 5.226, "c": 10.372}, "sites": [["La", "2b", 0, 0, 0], ["Ti", "2c", "1/3", "2/3", 0.25], ["Sb", "2d", "2/3", "1/3", 0.25], ["O", "12i", 0.002, 0.3754, 0.1445]], "relaxed_in": "r²SCAN", "starting_structure": "a calculated one from the Alexandria database"}, "ground_state": {"method": "r²SCAN", "program": "dft", "energy_above_hull_meV_per_atom": 8, "magnetic_order": "none"}, "notes_on_the_results": {"notes": ["Electrons, whose edge lies at Γ: 1.12 mₑ in the ab plane and 180 along c, with a harmonic mean of 1.68. Their density-of-states mass, with all bands and valleys, is 3.68 mₑ. At the edge's own wavevector, the next band lies 0.01 eV higher. Among the states within 0.1 eV of the edge, that vertical distance falls to zero.", "The remaining notes are on the crystal's structure and ground state.", "The crystal lies 8 meV per atom above another structure of this formula, one built by analogy with a form of LaTiTaO₆, in space group Pna2_1."]}, "run_times": {"this_property": ["r²SCAN single point with band energies, 2 runs (18 atoms, 48 k-points): 9 s (bands at 1 k-point) and 15 s (bands at 35 k-points) on 4 vCPUs (AMD EPYC).", "r²SCAN single point with band energies, 4 runs (18 atoms, 48 k-points): from 16 s (bands at 320 k-points) to 30 s (bands at 258 k-points) on 16 vCPUs (AMD EPYC), summing to 90 s.", "BoltzTraP2, band interpolation and Boltzmann transport (18 atoms, 10 bands, 467 irreducible k-points): 9 s on 4 vCPUs (AMD EPYC).", "Together these used 26 vCPU-minutes."]}}